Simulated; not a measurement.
{"title": "Y dissolved in Ru₂Al₃", "series": ["Guests in Ru₂Al₃, on the Al site", "Guests in Ru₂Al₃, on the Ru site", "Y in intermetallic compounds, on a host atom's site"], "method": "Plane-wave PAW DFT in our DFT code, in a neutral periodic cell of the ideal crystal, of fixed size, at 0 K, with no zero-point energy or spin–orbit coupling. The learned potential PET-MAD-S 1.6 proposed starting structures, and gives none of the values. r²SCAN relaxed them with quicker settings: a 2×2×2 k-mesh, a smearing of 0.2 eV, coarser grids, larger cores for a host's late metals, and plane waves that fade out around 390 eV. r²SCAN's energies are single points at those structures, on a 5×5×5 mesh (interpolated from a coarser one) with that cutoff at 450 eV and a search for lower electronic and magnetic states, and are extrapolated from a smearing of 0.1 eV to none. PBEsol, RPBE and optB86b-vdW gave single points on the coarse mesh, with spin only where r²SCAN has moments and with those structures stretched to each one's own lattice, and take r²SCAN's correction for the mesh.", "definitions": "A solution energy is that of putting one guest atom in the crystal, and is positive where that costs energy. The guest comes from hexagonal close-packed Y. A removed host atom goes to a reservoir at either of two limits. Each is where the host meets that pure element (hexagonal close-packed Ru; face-centred cubic Al) or, if that comes first, where the other element's vacancies cost nothing. Each method has its own limits, which are named as in r²SCAN. These are outer bounds, which ignore antisites, the host's other compounds and any that the guest would form. A relaxation volume is by how much the defect would swell the crystal at a fixed shape (which the bulk modulus also assumes), from the cell's pressure. The strain energy is roughly what that swelling would take off the solution energy, and hasn't been taken off. A route's highest saddle includes the making of any vacancy, and so is its activation energy in equilibrium, along its easiest direction. Routes and sites that aren't listed aren't compared, and may be lower.", "known_errors": "These solution energies haven't been checked against measurements. In compounds, activation energies were on average 51% off the measured ones, and 9 of 10 were too high. That misses our mark for the values. In tests, a final mesh 1.6 times as dense moved 9 solution energies by 0.03 eV on average (0.9% of their size, and 0.06 eV at most). Cells of twice the size moved 15 solution energies by 0.05 eV on average (1.4% of their size, and 0.19 eV at most). VASP in our DFT code's place moved 9 solution energies by 0.01 eV on average (0.3% of their size, and 0.03 eV at most).", "doubts": ["Some of these results are doubtful; see the notes after them."], "host": {"name": "Ru₂Al₃", "structure": "Os₂Al₃ type", "space_group": "I4/mmm (139)", "r²SCAN lattice constants, Å": [3.077, 3.077, 14.287], "r²SCAN bulk modulus, GPa": 194, "supercell": "125 sites, at least 13.01 Å from their images", "formation energy, eV per atom": {"r²SCAN": -0.77, "PBEsol": -0.67, "RPBE": -0.67, "optB86b-vdW": -0.67}, "r²SCAN mean Bader charges, e": {"Ru": -2.96, "Al": 1.98}, "r²SCAN chemical potentials, in eV from the pure elements'": {"Ru-rich": {"Ru": 0.0, "Al": -1.28}, "Al-rich": {"Ru": -1.91, "Al": 0.0}}}, "sites": {"on the Ru site": {"solution energy, eV": {"against pure Ru": {"r²SCAN": 2.85, "PBEsol": 2.47, "RPBE": 2.56, "optB86b-vdW": 2.46}, "Ru-rich": {"r²SCAN": 2.85, "PBEsol": 2.47, "RPBE": 2.56, "optB86b-vdW": 2.46}, "Al-rich": {"r²SCAN": 0.94, "PBEsol": 0.79, "RPBE": 0.88, "optB86b-vdW": 0.78}}, "agreement": "r²SCAN, PBEsol, RPBE and optB86b-vdW put its value against pure Ru from 2.46 to 2.85 eV, a spread of 14% of r²SCAN's value.", "in r²SCAN": {"guest's nearest atoms' distances, Å": {"Ru": [2.72, 3.03, 3.03, 3.03, 3.03], "Al": [2.79, 2.79, 2.79, 2.79, 2.8, 2.8, 2.81, 2.81, 3.19]}, "guest's Bader charge, e": 1.24, "guest's Bader volume, Å³": 13.6, "guest's moment, μB": 0.0, "relaxation volume, Å³": 16.0, "those distances in the perfect crystal, Å": {"Al": [2.51, 2.51, 2.51, 2.51, 2.65, 2.65, 2.65, 2.65, 2.86], "Ru": [3.02, 3.08, 3.08, 3.08, 3.08]}, "guest's distance from the site, Å": 0.27, "largest move of a host atom, Å": 0.29, "strain energy of the fixed cell, eV": 0.09, "atoms around the guest (x y z from it, Å)": "Ru 0.00 0.00 -2.72; Al -1.73 1.73 -1.34; Al 1.73 1.73 -1.34; Al -1.73 -1.73 -1.34; Al 1.73 -1.73 -1.34; Al 1.62 -1.62 1.62; Al -1.62 -1.62 1.62; Al 1.62 1.62 1.62; Al -1.62 1.62 1.62; Ru 0.00 3.02 0.27; Ru -3.02 0.00 0.27; Ru 3.02 0.00 0.27; Ru 0.00 -3.02 0.27; Al 0.00 0.00 3.19"}}, "on the Al site": {"solution energy, eV": {"against pure Al": {"r²SCAN": 1.6, "PBEsol": 1.36, "RPBE": 1.38, "optB86b-vdW": 1.23}, "Ru-rich": {"r²SCAN": 0.32, "PBEsol": 0.25, "RPBE": 0.26, "optB86b-vdW": 0.11}, "Al-rich": {"r²SCAN": 1.6, "PBEsol": 1.36, "RPBE": 1.38, "optB86b-vdW": 1.23}}, "agreement": "r²SCAN, PBEsol, RPBE and optB86b-vdW put its value against pure Al from 1.23 to 1.60 eV, a spread of 23% of r²SCAN's value.", "in r²SCAN": {"guest's nearest atoms' distances, Å": {"Ru": [2.75, 2.75, 2.75, 2.75, 2.75, 2.75, 2.75, 2.75], "Al": [2.87, 2.87, 3.1, 3.1, 3.1, 3.1]}, "guest's Bader charge, e": 1.49, "guest's Bader volume, Å³": 12.0, "guest's moment, μB": 0.0, "relaxation volume, Å³": 13.3, "those distances in the perfect crystal, Å": {"Ru": [2.65, 2.65, 2.65, 2.65, 2.65, 2.65, 2.65, 2.65], "Al": [2.77, 2.77, 3.08, 3.08, 3.08, 3.08]}, "guest's distance from the site, Å": 0.0, "largest move of a host atom, Å": 0.11, "strain energy of the fixed cell, eV": 0.06, "atoms around the guest (x y z from it, Å)": "Ru -1.59 -1.59 -1.59; Ru -1.59 1.59 -1.59; Ru 1.59 1.59 -1.59; Ru -1.59 1.59 1.59; Ru 1.59 -1.59 -1.59; Ru 1.59 1.59 1.59; Ru -1.59 -1.59 1.59; Ru 1.59 -1.59 1.59; Al 0.00 0.00 -2.87; Al 0.00 0.00 2.87; Al 0.00 3.10 0.00; Al 3.10 0.00 0.00; Al 0.00 -3.10 0.00; Al -3.10 0.00 0.00", "each Wyckoff site's energy over the lowest, with the quicker settings, eV": [["2a", 0.0], ["4e", 0.39]]}}}, "compared": {"Ru-rich": {"lowest of these sites": {"r²SCAN": "Al site", "PBEsol": "Al site", "RPBE": "Al site", "optB86b-vdW": "Al site"}, "each route's highest saddle over the guest on its lowest site, eV": {"by Ru vacancies": {"r²SCAN": 7.62, "PBEsol": 7.1, "RPBE": 6.88, "optB86b-vdW": 7.06}, "by Al vacancies": {"r²SCAN": 3.4, "PBEsol": 3.29, "RPBE": 3.01, "optB86b-vdW": 3.14}}, "lowest of these routes": {"r²SCAN": "by Al vacancies", "PBEsol": "by Al vacancies", "RPBE": "by Al vacancies", "optB86b-vdW": "by Al vacancies"}}, "Al-rich": {"lowest of these sites": {"r²SCAN": "Ru site", "PBEsol": "Ru site", "RPBE": "Ru site", "optB86b-vdW": "Ru site"}, "each route's highest saddle over the guest on its lowest site, or in a pair with a vacancy where that lies lower, eV": {"by Ru vacancies": {"r²SCAN": 3.6, "PBEsol": 3.46, "RPBE": 3.23, "optB86b-vdW": 3.32}, "by Al vacancies": {"r²SCAN": 5.76, "PBEsol": 5.23, "RPBE": 4.97, "optB86b-vdW": 4.97}}, "such a pair's depth under the lowest site, with its vacancy paid for and with no clusters, eV": {"on Ru sites": {"r²SCAN": 0.42, "PBEsol": 0.25, "RPBE": 0.34, "optB86b-vdW": 0.28}}, "lowest of these routes": {"r²SCAN": "by Ru vacancies", "PBEsol": "by Ru vacancies", "RPBE": "by Ru vacancies", "optB86b-vdW": "by Ru vacancies"}}}, "notes_on_the_results": {"doubts": ["The route by Ru vacancies has doubts, which its own record lists.", "The route by Al vacancies has doubts, which its own record lists."]}, "run_times": ["r²SCAN relaxation of the perfect supercell, in our DFT code (125 atoms): 48 s on 16 vCPUs (AMD EPYC).", "r²SCAN single points at the full cutoff, on the fine mesh with a search for lower electronic states, and on the coarse mesh, in our DFT code, 3 runs (125 atoms): 28 to 30 s each on one H100.", "single points in PBEsol, RPBE, optB86b-vdW, in our DFT code, 3 runs (125 atoms): 11 to 12 s each on one H100.", "relaxations of a reference crystal or molecule in each functional, in our DFT code, 8 runs (1 to 5 atoms): 5 to 53 s each on 8 vCPUs (AMD EPYC).", "a search for single sites' forms with the learned potential PET-MAD-S 1.6, which only proposes structures, 2 runs (125 atoms): 69 to 119 s each on 4 vCPUs (AMD EPYC, Intel Xeon).", "r²SCAN relaxations of one site, in our DFT code, 2 runs (125 atoms): 56 to 123 s each on 8 vCPUs (AMD EPYC 9755)."]}